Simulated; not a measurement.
{"formula": "Mg6MnO8", "space_group": "Fm-3m", "property": "refractive index and optical absorption", "method": {"name": "r²SCAN+U by independent particles, moved to HSE06's gap, without excitons, local fields, phonons or spin–orbit coupling", "program": "dft", "known_error": "We have no test on magnets, and in our tests on 54 other crystals with direct gaps over 1.2 eV, it missed the refractive index measured below the gap by 3% on average."}, "notes": ["In a magnet one shift for all transitions is crude, and those within an ion's own shell, which colour many such crystals, are missing.", "The onsets share the error of HSE06's gap. In our tests on 44 magnetic insulators of 3d metals, HSE06 missed the measured gap, mostly an edge of absorption, by 0.7 eV on average, and was usually too wide.", "The remaining notes are on the crystal's structure and ground state.", "In our tests on oxides, the gap in r²SCAN with a U missed measured ones by 0.5 eV on average, and was about as often too wide as too narrow.", "r²SCAN+U can choose the wrong magnetic order, or give one to a crystal that really has none."], "caution": "Some of these results are doubtful; see the notes after them.", "values": {"refractive_index_at_long_wavelengths": 1.84, "electronic_permittivity": 3.4, "refractive_index_at_589_nm": 1.89, "abbe_number": 28, "onset_of_direct_absorption_at_1_per_μm_eV": 4.66, "onset_above_band_gap_eV": 0.14, "onset_of_direct_absorption_at_10_per_μm_eV": 4.74, "direct_absorption_at_589_nm_per_μm": 0, "efficiency_of_an_ideal_solar_cell_0.5_μm_thick_by_direct_absorption_percent": 0.0}, "structure": {"cell": {"a": 8.367}, "sites": [["Mg", "24d", 0, 0.25, 0.25], ["Mn", "4a", 0, 0, 0], ["O", "8c", 0.25, 0.25, 0.25], ["O", "24e", 0.2287, 0, 0]], "relaxed_in": "r²SCAN+U (U = 1.7 eV on Mn)", "starting_structure": "a calculated one from the Open Quantum Materials Database"}, "ground_state": {"method": "r²SCAN+U", "program": "dft", "energy_above_hull_meV_per_atom": 0, "magnetic_order": "antiferromagnetic"}, "notes_on_the_results": {"notes": ["Every transition is moved up by 1.14 eV, which makes the least direct gap 4.66 eV, as in HSE06. The band gap in HSE06 is 4.52 eV, and without phonons nothing is absorbed between the two.", "The transition across r²SCAN+U's least direct gap is weak: its Kane energy 2|p|²/m is 0.37 eV, as a mean over polarisations. That is summed over the 2 transitions within about 0.03 eV of the lowest. The first transition at that point whose mean Kane energy is 1 eV or more lies 1.27 eV higher. But absorption is strong just above that gap, so the transition across the least direct gap doesn't describe the edge.", "The polarisations' onsets lie close together: their spread, from where one reaches 1 per μm to where all do, is 0.05 eV.", "Up to 12 eV, the mean ε₂, smoothed, has peaks of 2.9 at 5.1 eV, 3.1 at 5.7 eV, 3.6 at 6.6 eV and 2.1 at 7.5 eV.", "The order of its spins splits polarisations that the given structure makes alike, so the spread of the onsets is unsure, and the birefringence may owe something to that order."]}, "run_times": {"this_property": ["HSE06 single point with band energies (30 atoms, 25 k-points, bands at 2 k-points, spin-polarised): 1.9 min on 16 vCPUs (AMD EPYC).", "r²SCAN+U single point with independent-particle optics, 2 runs (30 atoms, 256 k-points, spin-polarised): 51 s (1 k-point for the optics, 56 empty bands) and 23 min (82 empty bands) on 16 vCPUs (Intel Xeon).", "Together these used 6.8 vCPU-hours."]}}